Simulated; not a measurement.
{"formula": "Tm6RuO12", "space_group": "R-3", "property": "magnetic ground state among collinear orders", "method": {"name": "r²SCAN", "program": "our DFT code", "known_error": "On oxides and halides that come out as metals without a U in our tests, it told rightly whether a magnet has a net moment or is an antiferromagnet in 25 of 44, and gave moments to 32 of 38 that have no magnetic order. Its competing phases and elements may have used any of our builds. Put on one zero, their energies agreed within 0.13 meV per atom in nine of ten, but about one magnetic run in fifty ended in another state."}, "notes": ["The moments are spins alone, and a site's is that within a sphere whose radius is about 0.4 of its atom's shortest bond. That holds only a third to three quarters of a 4d or 5d ion's spin.", "A label such as O2 counts that element's sites, in the structure's order.", "The polarisation is averaged over about 0.1 eV.", "Tm is calculated as trivalent, with its 4f electrons held in the core, so their moment and levels are left out. Its PAW file is pslibrary's, regenerated with an added f projector that was set by agreement with VASP.", "Without a U, r²SCAN can turn an insulating oxide or halide with moments into a metal.", "r²SCAN can give a metal moments that are too large, or that the real one lacks, and can choose the wrong order."], "caution": "Some of these results are doubtful; see the notes after them.", "values": {"magnetic_order_without_4f_moments": "ferromagnetic", "kind_of_order_is_decided_in_this_method": false, "net_moment_without_4f_moments_μB_per_formula_unit": 2.0, "magnetisation_without_4f_moments_T": 0.096, "site_moments_without_4f_moments_μB": {"Ru": 1.11, "O2": [0.11, 0.05]}, "spin_polarisation_at_fermi_level_percent_without_4f_moments": 100, "whole_band_gap_of_the_insulating_spin_eV": 1.11, "list_of_orders": [{"order": "parallel spins", "energy_meV_per_magnetic_atom": 0}, {"order": "spins opposed in none of the Ru–Ru pairs at 6.29 Å and all at 6.35 Å", "energy_meV_per_magnetic_atom": 1.0}, {"order": "spins opposed in half of the Ru–Ru pairs at 6.29 Å and none at 6.35 Å", "energy_meV_per_magnetic_atom": 3.0}, {"order": "spins opposed in all of the Ru–Ru pairs at 6.29 Å and all at 6.35 Å", "energy_meV_per_magnetic_atom": 3.6}]}, "structure": {"cell": {"a": 9.573, "c": 9.137}, "sites": [["Tm", "18f", 0.042, 0.2551, 0.6435], ["Ru", "3a", 0, 0, 0], ["O", "18f", 0.0323, 0.2226, 0.3999], ["O", "18f", 0.039, 0.1872, 0.8873]], "relaxed_in": "r²SCAN", "starting_structure": "a calculated one from the Alexandria database"}, "ground_state": {"method": "r²SCAN", "program": "our DFT code", "energy_above_hull_meV_per_atom": 5}, "notes_on_the_results": {"notes": ["By their coarse meshes of k-points, the list's energies can be several meV off.", "The magnetic order is undecided, since the lowest states are too close to rank with confidence. One of them has opposed spins and no net moment, and the values are for another.", "This is the lowest state found from 13 collinear starts. The list's distances and energies, per Ru, are from rougher runs with fewer k-points, on one structure close to the final one. With the two compared states relaxed and with the full k-points, the best other state (spins opposed in all of the pairs at 6.29 Å and none at 6.35 Å) lies 0.5 meV per Ru higher.", "Parallel spins gain 14.6 meV per Ru on leaving the crystal's symmetry, under which the electrons share a degenerate level's orbitals equally. That comes from filling some of those orbitals rather than others, together with the distortion, and mostly from the filling if the atoms hardly move.", "A distortion to a lower symmetry strains the crystal by up to 0.7% and shifts atoms by up to 0.04 Å, which is averaged out in the structure that is given. Before that averaging, Ru has 6 O (2 at 1.91, 2 at 1.92 and 2 at 1.97 Å).", "The ground state's Fermi level lies about 0.2 eV below a gap of about 0.5 eV, with 1 hole between them for every 19 atoms. It is a half-metal, with its gap in the minority spin.", "The ground state leaves out spin–orbit coupling, which is strong on Ru, and can change or remove the moments, and with them the order and any gap."]}}